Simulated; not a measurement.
{"formula": "La5Cu", "space_group": "P4/mmm", "property": "plasma frequency and Fermi velocity", "method": {"name": "r²SCAN", "program": "The DFT code and BoltzTraP2 26.3.1", "known_error": "In our tests on 28 metals, its plasma frequencies missed the measured ones by 13% in the median and were mostly too high, most of all in the magnets Fe and FeSn, at 1.7 and 2.6 times the measured."}, "notes": ["BoltzTraP2 interpolated the bands from 270 irreducible k-points. The sums over the Fermi surface are at 300 K, without spin–orbit coupling. The plasma frequency is Drude's, unscreened. All electrons are taken to have one mean free path λ, which isn't calculated. Correlations that make electrons heavier are left out.", "These are the figures of the magnetic order that is given, and can change much with that order.", "The remaining notes are on the crystal's structure and ground state.", "r²SCAN can give a metal moments that are too large, or that the real one lacks, and can choose the wrong order."], "structure": {"cell": {"a": 3.758, "c": 14.204}, "sites": [["La", "1a", 0, 0, 0], ["La", "2g", 0, 0, 0.3795], ["La", "2h", 0.5, 0.5, 0.1858], ["Cu", "1d", 0.5, 0.5, 0.5]], "relaxed_in": "r²SCAN", "starting_structure": "a calculated one from the Alexandria database"}, "values": {"plasma_frequency_eV": 3.05, "rms_fermi_velocity_1e5_m_per_s": 3.05, "resistivity_times_mean_free_path_1e-16_ohm_m2": 17.4, "lowest_plasma_frequency_eV": 1.99, "highest_plasma_frequency_eV": 3.45, "resistivity_times_mean_free_path_along_best_axis_1e-16_ohm_m2": 13.7, "resistivity_times_mean_free_path_along_worst_axis_1e-16_ohm_m2": 38.4}, "ground_state": {"method": "r²SCAN", "program": "dft", "energy_above_hull_meV_per_atom": 10, "magnetic_order": "antiferromagnetic"}, "notes_on_the_results": {"notes": ["The plasma frequency is 3.45 eV in the ab plane and 1.99 along c, with a root mean square of 3.05. On their own k-mesh, these sums have 1.28 states per eV and atom at the Fermi level.", "The resistivity times λ is 13.7 × 10⁻¹⁶ Ω m² in the ab plane and 38.4 along c, with a harmonic mean of 17.4."]}, "run_times": {"this_property": ["r²SCAN single point with band energies, 5 runs (6 atoms, 484 k-points, spin-polarised): from 27 s (bands at 56 k-points) to 50 s (bands at 320 k-points) on 16 vCPUs (AMD EPYC), summing to 3.4 min.", "BoltzTraP2, band interpolation and Boltzmann transport, 3 runs (6 atoms, 14 bands): from 4 s (56 irreducible k-points) to 5 s (270 irreducible k-points) on 4 vCPUs (AMD EPYC), summing to 13 s.", "Together these used 55 vCPU-minutes."]}}